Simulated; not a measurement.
{"material": "amorphous Zn₇₆Ga₂₄ oxide", "nominal_atomic_percent": {"Ga": 11.32, "O": 52.83, "Zn": 35.85}, "how_its_cells_were_made": "The learned potential PET-MAD-S 1.6 cooled 6 melts of about 102 atoms (starting temperature 2900 to 3300 K) at 63 to 73 K/ps, with its pressure corrected to DFT's, to 45% of their starting temperature, and then to 300 K in a few ps. VASP, in r²SCAN+rVV10 without spin, then relaxed each glass's atoms and volume at 0 K. Springs kept the hot anions from pairing. So fast a quench leaves more disorder than a real glass has, and the composition may really crystallise or unmix.", "cell": "Number 6 of 6. One cell's values scatter about the glass's.", "atoms_in_the_cell": {"Ga": 12, "O": 55, "Zn": 37}, "structure": {"method": "A learned potential's quench, last relaxed in r²SCAN+rVV10 by our DFT code.", "cubic_cell_side_angstrom": 10.959, "positions_angstrom": {"Ga": [[8.15, 4.12, 4.1], [4.63, 4.32, 4.79], [3.77, 10.45, 4.2], [10.11, 10.72, 10.76], [7.66, 1.68, 10.91], [10.2, 2.54, 9.39], [6.37, 1.05, 4.72], [6.05, 4.07, 10.28], [1.49, 8.82, 5.84], [9.41, 7.37, 0.54], [9.18, 10.18, 4.35], [6.16, 3.14, 2.25]], "O": [[3.65, 5.84, 4.99], [4.72, 4.04, 2.94], [1.73, 10.06, 9.37], [8.77, 8.43, 4.83], [6.13, 10.04, 8.93], [9.2, 2.7, 10.93], [3.35, 3.0, 5.24], [2.77, 2.67, 1.68], [4.35, 8.71, 3.99], [9.25, 4.07, 2.61], [5.88, 9.42, 0.95], [0.86, 5.16, 6.4], [0.11, 8.67, 7.08], [7.14, 7.6, 9.92], [9.43, 3.52, 5.28], [2.69, 10.71, 2.63], [6.83, 4.34, 0.95], [4.2, 8.19, 9.75], [7.56, 5.81, 4.3], [8.77, 6.23, 7.19], [1.26, 4.63, 3.34], [2.13, 8.36, 1.3], [4.92, 0.1, 5.74], [1.09, 2.81, 9.73], [5.65, 7.12, 6.93], [9.36, 5.81, 10.5], [7.91, 7.6, 1.59], [1.65, 1.76, 7.04], [0.81, 1.85, 3.9], [9.46, 3.17, 7.89], [6.58, 2.37, 9.58], [8.33, 10.94, 0.19], [9.85, 0.31, 5.69], [6.44, 4.99, 8.78], [3.08, 4.81, 8.03], [4.63, 1.83, 7.91], [5.03, 0.71, 3.34], [6.37, 1.59, 1.28], [2.83, 7.95, 6.79], [4.27, 3.71, 10.56], [0.58, 0.39, 0.78], [7.57, 10.9, 3.81], [10.47, 6.93, 2.0], [3.67, 0.5, 10.89], [10.31, 0.68, 9.16], [5.85, 4.37, 6.19], [6.86, 2.8, 3.93], [1.56, 7.19, 9.28], [1.15, 7.73, 4.42], [10.0, 8.86, 10.49], [7.1, 1.49, 6.45], [10.43, 9.93, 3.03], [4.44, 6.61, 1.21], [2.21, 10.48, 5.41], [2.08, 5.27, 0.44]], "Zn": [[7.08, 6.07, 6.13], [2.45, 4.28, 9.78], [0.83, 0.28, 2.8], [1.72, 5.92, 4.69], [0.75, 5.56, 1.74], [0.63, 8.4, 2.67], [1.82, 6.33, 7.62], [5.9, 0.25, 7.5], [4.84, 5.42, 7.64], [3.72, 4.67, 1.39], [0.71, 0.85, 5.57], [8.47, 7.24, 3.35], [3.51, 1.33, 6.4], [2.82, 7.08, 10.84], [8.85, 4.46, 0.82], [6.29, 2.97, 7.54], [2.85, 8.73, 8.54], [5.8, 8.08, 8.57], [6.17, 7.34, 0.81], [3.93, 1.1, 1.8], [9.03, 1.88, 6.44], [2.16, 10.11, 0.44], [6.53, 10.67, 2.21], [4.46, 1.86, 9.79], [4.76, 9.94, 10.43], [0.26, 8.6, 9.02], [2.41, 2.97, 3.53], [10.69, 3.41, 3.71], [7.41, 9.43, 10.43], [4.35, 7.58, 5.52], [2.11, 3.65, 6.72], [9.59, 7.77, 6.37], [1.48, 2.09, 0.49], [3.77, 8.02, 2.36], [9.97, 4.69, 6.79], [8.1, 6.1, 9.05], [1.26, 0.78, 8.61]]}}, "density": {"method": "The volume that VASP's r²SCAN+rVV10 gave after the learned potential's quench.", "known_error": "It was 4% from the measured density (root mean square) in 45 oxide glasses and dense films.", "g_per_cm3": 5.22}, "thermal_conductivity": {"method": "Calculated by the harmonic theory of Allen and Feldman, in r²SCAN+rVV10 without spin, by our plane-wave PAW DFT code. That relaxed the cell's atoms again at its volume, to 0.003 eV/Å, and found its force constants by perturbation theory, at 500 eV and Γ. They were interpolated to 4×4×4 wavevectors, with the long-ranged forces of the Born charges. A mode's diffusivity sums its couplings to the others by the heat flux, and we gave that sum's delta function a Gaussian's standard deviation of 0.91 meV, which is four spacings of the lower half of the modes. The modes have Bose–Einstein statistics, and the structure is frozen at every temperature. Anharmonicity, the long free paths of sound waves, any electrons' heat and a film's interfaces are left out.", "known_error": "It usually reads low, and it failed its check on films. For about 55 bulk oxide glasses at room temperature, it gave a median 0.8 of the measured value, and 0.65 to 1.1 for eight in ten. About a quarter of those were measured as diffusivities, which we multiplied by our own heat capacities. For 19 oxide and nitride films the median was 0.8 too, but that range was 0.5 to 1.6, and it predicted the changes between one laboratory's films no better than assuming none. In–Zn and In–Ga–Zn oxides read 0.45 to 0.75, and no oxide of Hf or Zr could be checked. Other temperatures are nearly unchecked, and the cold values can be much lower still, as Si₃N₄'s was at 100 K.", "at_300_k_w_per_m_k": 0.732, "along_x_y_and_z_at_300_k_w_per_m_k": [0.678, 0.71, 0.809], "by_temperature_w_per_m_k": {"100 K": 0.46, "150 K": 0.575, "200 K": 0.648, "250 K": 0.698, "300 K": 0.732, "400 K": 0.774, "500 K": 0.797, "600 K": 0.811}}, "dielectric_response": {"method": "Perturbation theory in r²SCAN+rVV10 by our DFT code, on a shifted 2×2×2 mesh, with the ions' part from the harmonic modes at Γ. One soft mode can dominate that part in a cell.", "known_error": "These weren't themselves checked against measurements. In 356 oxide cells both constants were a median 2% above those of a method in VASP, whose static constant erred by about 25% against measured oxides. That one was 1.6 to 1.8 times too high for five of nine films with much La or Zr, and only 0.4 to 0.6 of the four highest measured constants, those of Nb₂O₅, SrTa₂O₆, LaLuO₃ and a bismuth borate.", "electronic_dielectric_constant": 3.87, "static_dielectric_constant": 10.4, "mean_born_charges_e": {"Ga": 2.8, "O": -1.99, "Zn": 2.04}}, "run_times": ["r²SCAN+rVV10 relaxation, perturbation theory with a field and Allen–Feldman sums in our DFT code (104 atoms): 702 s on 16 vCPUs (AMD EPYC)."]}